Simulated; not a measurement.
{"formula": "MnPt6Cu", "space_group": "P4/mmm", "property": "magnetocrystalline anisotropy and orbital moments", "method": {"name": "r²SCAN with spin–orbit coupling, in the projected form, by second variation, summed by tetrahedra", "program": "dft", "known_error": "On 20 ferromagnetic metals in our tests, given their measured structures and orders, it had the measured easy direction for 16 and the anisotropy constant within a factor of two for 10, but another order can reverse its sign. r²SCAN has no unique form for spins that can tilt. On 60 random magnets with small cells, in the DFT code but with smearing, older PAW data and coarser k-meshes, the spin–orbit part in its multicollinear form, which we trust less, differed from the projected form's by a median of 21%, and had the other sign for 6. In the projected form, second variation came within 10% of self-consistent runs for 56 of the 58 of those that had both."}, "notes": ["With so heavy an element, second variation can be a third off a self-consistent result.", "The anisotropy is for 0 K, and includes the dipolar energy. We haven't tested the orbital moments against measurements.", "An element's sites are numbered as they come in the structure.", "The remaining notes are on the crystal's structure and ground state.", "r²SCAN can give a metal moments that are too large, or that the real one lacks, and can choose the wrong order."], "caution": "The crystal's structure or ground state is in some doubt; see the notes after the results.", "structure": {"cell": {"a": 3.89, "c": 7.764}, "sites": [["Mn", "1a", 0, 0, 0], ["Pt", "1c", 0.5, 0.5, 0], ["Pt", "1d", 0.5, 0.5, 0.5], ["Pt", "4i", 0, 0.5, 0.2524], ["Cu", "1b", 0, 0, 0.5]], "relaxed_in": "r²SCAN", "starting_structure": "a calculated one from the Alexandria database"}, "values": {"anisotropy_constant_MJ_per_m3": -2.69, "anisotropy_energy_meV_per_magnetic_atom": -2.0, "easy_plane_at_right_angles_to": "c", "direction_is_clear_of_the_k_point_error": true, "orbital_moments_μB": {"spins along c": {"Mn": 0.028, "Pt1": 0.03, "Pt3": 0.016}, "spins along a": {"Mn": 0.03, "Pt1": 0.029, "Pt3": 0.02}}}, "ground_state": {"method": "r²SCAN", "program": "dft", "energy_above_hull_meV_per_atom": 1, "magnetic_order": "antiferromagnetic"}, "notes_on_the_results": {"notes": ["In the calculated order, spins are parallel out to 5.50 Å, and opposed in all of the Mn–Mn pairs at 7.76 Å and in none at 7.78 Å. The real crystal's pattern can be another.", "Spin–orbit coupling is added to the collinear state by second variation. In r²SCAN the spin moments within atomic spheres are Mn ±4.06, Pt1 ±0.24, Pt3 ±0.15 μB.", "The spins lie in the plane at right angles to c. Along c they cost 1.97 meV per magnetic atom more, so K = −2.69 MJ/m³, to within about 0.12 from the k-points and how they are summed.", "In meV per magnetic atom, the energy along a less that along c is made of −1.83 from spin–orbit coupling in second variation with smearing, −0.01 from removing the smearing and −0.13 from the dipolar fields between the atoms (without a sample's shape). Half the change in each element's spin–orbit energy is Mn +0.04, Pt −1.73, Cu +0.03. That splits what two elements cause together equally between them, and would add up to the first part if second order were exact.", "Orbital moments are means over a site's atoms, projected on orthogonalised (Löwdin) atomic orbitals, in second variation, and positive where parallel to the atom's spin.", "The dipolar part is summed over the spin density of the run without spin–orbit coupling. It leaves out each atom's field on itself, taking an atom to be all the points that lie nearest to it.", "In its projected form, r²SCAN sees the spin density only along the direction that is being tested, so a tilt of the spins away from that direction has no exchange field.", "The finest k-mesh has 5,400 points. The directions' energies are summed on it by tetrahedra, which have no smearing but converge more slowly with the k-mesh. The density, the spin and orbital moments and the elements' shares have a Gaussian smearing of 0.1 eV. The PAW data and the cutoff, of 627 eV, are the defaults of the DFT code.", "The remaining notes are on the crystal's structure and ground state.", "Learned potentials relaxed some other structures of this formula and put them higher, and DFT didn't calculate them, so one may still be lower."]}, "run_times": {"this_property": ["r²SCAN single point (16 atoms, 200 k-points, spin-polarised): 61 s on 8 vCPUs (Intel Xeon).", "NumPy and SciPy, dipolar sum over the spin density: 8 s on 8 vCPUs (Intel Xeon).", "r²SCAN single point with force-theorem magnetic anisotropy, continued from the converged state, 2 runs (16 atoms, 200 k-points, spin-polarised): 13 min (1,600-point k-mesh for the non-self-consistent bands) and 15 min (5,400-point k-mesh for the non-self-consistent bands) on 8 vCPUs (Intel Xeon).", "Together these used 3.8 vCPU-hours."]}}